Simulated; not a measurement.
{"formula": "FePd", "space_group": "P4/mmm", "property": "phonon spectrum", "method": {"name": "harmonic phonons by finite displacements in r²SCAN", "program": "The DFT code for the forces and phonopy 4.13 for the interpolation, with our own scripts for the force constants and sums", "known_error": "In our tests on crystals that r²SCAN makes magnetic metals, the highest optical frequency at Γ, without any longitudinal shift, was typically 4% from the measured one and at worst 19% (12 crystals), but it gave a stable ferromagnet (hcp Co) a large imaginary mode in two programs."}, "notes": ["The force constants are from frozen waves at 7 distinct wavevectors, on a superlattice that is at least 7 Å across.", "The electrons are smeared by 0.15 eV, which weakens any anomaly that comes from the Fermi surface.", "On a superlattice under 10 Å across the displacements may be off by 5% or more, since it has few of the long waves on which they rest.", "The sums over the modes are given whether or not the crystal survives to each temperature, and leave out anharmonicity, thermal expansion, the electrons' part and the spins' part.", "The k-points can move a metal's low modes far: in our tests a denser mesh raised one by half in one metal, and made a large imaginary one real in another.", "An instability that the Fermi surface causes between the calculated wavevectors could be missed, as could a weak one to a uniform strain.", "The Debye temperature is that of a Debye spectrum with the same mean frequency, and can lie far from the usual one, which rests on the sound waves.", "The dispersion's lines are in the reciprocal axes of the conventional cell, and run from Γ up to the wave that doubles the primitive cell. A point with * is interpolated, which is least sure for the lowest branches, and can make a real mode imaginary. On a superlattice under 10 Å across, a low mode with * can be off by half or more, as one was in our test of HfVGe.", "The remaining notes are on the crystal's structure and ground state.", "r²SCAN puts the magnetic metals Cr, Fe and Co too low in energy beside many of their compounds, so one that has been made can seem unstable, most of all where that element is among its competing phases.", "r²SCAN can give a metal moments that are too large, or that the real one lacks, and can choose the wrong order."], "structure": {"cell": {"a": 2.706, "c": 3.738}, "sites": [["Fe", "1a", 0, 0, 0], ["Pd", "1d", 0.5, 0.5, 0.5]], "relaxed_in": "r²SCAN", "starting_structure": "a calculated one from the Materials Project"}, "values": {"has_imaginary_modes": false, "highest_frequency_cm-1": 259, "optical_frequencies_at_gamma_cm-1": [168, 168, 247], "frequencies_at_zone_boundary_cm-1": {"R": [79, 97, 134, 143, 224, 259], "X": [91, 125, 151, 197, 216, 225], "Z": [93, 93, 146, 158, 158, 243], "A": [123, 193, 193, 209, 226, 226], "M": [124, 168, 168, 194, 241, 241]}, "dispersion_cm-1": {"(ζ, 0, 0)": {"ζ = 0": [0, 0, 0, 168, 168, 247], "ζ = 1/8*": [35, 47, 78, 164, 175, 243], "ζ = 1/4*": [66, 87, 142, 155, 194, 231], "ζ = 3/8*": [86, 115, 151, 183, 216, 220], "ζ = 1/2": [91, 125, 151, 197, 216, 225]}, "(ζ, ζ, 0)": {"ζ = 0": [0, 0, 0, 168, 168, 247], "ζ = 1/8*": [63, 65, 100, 167, 175, 238], "ζ = 1/4*": [104, 118, 163, 181, 199, 218], "ζ = 3/8*": [120, 155, 166, 201, 226, 228], "ζ = 1/2": [124, 168, 168, 194, 241, 241]}, "(0, 0, ζ)": {"ζ = 0": [0, 0, 0, 168, 168, 247], "ζ = 1/8*": [34, 34, 55, 167, 167, 247], "ζ = 1/4*": [64, 64, 102, 164, 164, 246], "ζ = 3/8*": [85, 85, 134, 160, 160, 244], "ζ = 1/2": [93, 93, 146, 158, 158, 243]}}, "density_of_states": {"bin_width_cm-1": 20, "percent_of_modes": [0, 0, 1, 4, 11, 9, 6, 15, 14, 13, 9, 12, 5]}, "mean_frequency_cm-1": 163, "mean_frequency_by_element_cm-1": {"Fe": 175, "Pd": 151}, "debye_temperature_of_the_mean_frequency_K": 313, "widest_gap_cm-1": 0, "zero_point_energy_meV_per_atom": 30.4, "vibrational_free_energy_meV_per_atom": {"50 K": 30, "100 K": 27, "200 K": 8, "298 K": -21, "600 K": -154, "1000 K": -390}, "vibrational_entropy_J_per_K_mol_atoms": {"50 K": 2.6, "100 K": 10.5, "200 K": 24.0, "298 K": 33.1, "600 K": 50.0, "1000 K": 62.7}, "isochoric_heat_capacity_J_per_K_mol_atoms": {"50 K": 6.6, "100 K": 16.0, "200 K": 22.1, "298 K": 23.6, "600 K": 24.6, "1000 K": 24.8}, "isochoric_specific_heat_at_298_K_J_per_g_K": 0.291, "mean_on_site_force_constant_N_per_m": {"Fe": 108, "Pd": 163}, "rms_displacement_along_one_axis_at_298_K_Å": {"Fe": 0.079, "Pd": 0.071}, "rms_displacement_along_one_axis_at_0_K_Å": {"Fe": 0.044, "Pd": 0.035}, "rms_displacement_by_axis_at_298_K_Å": {"Fe": {"c": 0.068, "perpendicular to c": 0.084}, "Pd": {"c": 0.082, "perpendicular to c": 0.065}}}, "ground_state": {"method": "r²SCAN", "program": "dft", "energy_above_hull_meV_per_atom": 3, "magnetic_order": "ferromagnetic"}, "notes_on_the_results": {"notes": ["The zone's boundary is listed only where a wave doubles the cell. The softest mode there has 69% of its kinetic energy on Pd and 31% on Fe.", "The spectrum has no gap wider than 6 cm⁻¹.", "The forces are those of its calculated ferromagnetic order at 0 K."]}, "run_times": {"this_property": ["r²SCAN single point (2 atoms, 9,072 k-points, spin-polarised): 98 s on 4 vCPUs (Intel Xeon).", "r²SCAN single point, 12 runs (spin-polarised): from 79 s (4 atoms, 4,536 k-points) to 11 min (8 atoms, 2,268 k-points) on 16 vCPUs, summing to 45 min.", "phonopy, phonon spectrum and thermal properties from given force constants (2 atoms): 1 s on 4 vCPUs (AMD EPYC).", "phonopy, phonon density of states from given force constants (2 atoms): 1 s on 4 vCPUs (AMD EPYC).", "phonopy, phonon dispersion from given force constants (2 atoms): 1 s on 4 vCPUs (AMD EPYC).", "Together these used 12 vCPU-hours."]}}